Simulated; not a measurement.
{"formula": "Ba2RuO3", "space_group": "Immm", "property": "magnetic ordering temperature, exchange couplings and magnons", "method": {"name": "r²SCAN linear response, with a classical Monte Carlo", "program": "The DFT code and UppASD 6.0.2", "known_error": "On insulators it came within a fifth of the measured ordering temperature for 10 of 16 in our first test, but within a quarter for only 3 of 11 in a second, where it gave 0.5 to 5 times the measured one."}, "notes": ["These values belong to the calculated collinear order, which may well not be the real one, and another order would have others.", "The spins are turned slightly, with all the electrons free to relax, and the energy is mapped on E = −Σ J e·e over pairs of unit vectors, so a positive J favours parallel spins.", "The response is on a k-mesh of 128 points, with 132 empty bands and a smearing of 0.05 eV.", "The model leaves out anisotropy, which can hold a collinear order against a small gain.", "The Curie–Weiss temperature is much rougher than an ordering temperature, and can have the wrong sign where couplings compete.", "A coupling's neighbours are the number of such pairs that an atom of its first site has, on average.", "With the same couplings, quantum spins S would have mean-field and Curie–Weiss temperatures (S + 1)/S times as large as these classical ones.", "The remaining notes are on the crystal's structure and ground state.", "r²SCAN can choose the wrong magnetic order, or give one to a crystal that really has none."], "caution": "Some of these results are doubtful; see the notes after them.", "values": {"neel_temperature_K": null, "mean_field_temperature_K": null, "curie_weiss_temperature_K": -457, "model_keeps_the_order": false, "magnon_bandwidth_meV": null, "mean_spins_with_what_they_induce_μB": {"Ru": 1.59}, "chief_couplings": [{"pair": "Ru–Ru", "distance_Å": 3.92, "neighbours": 2, "spins": "opposed", "J_meV": -58.4}, {"pair": "Ru–Ru", "distance_Å": 4.0, "neighbours": 2, "spins": "parallel", "J_meV": -2.2}, {"pair": "Ru–Ru", "distance_Å": 5.6, "neighbours": 4, "spins": "opposed", "J_meV": 0.7}, {"pair": "Ru–Ru", "distance_Å": 9.15, "neighbours": 4, "spins": "opposed", "J_meV": -0.05}, {"pair": "Ru–Ru", "distance_Å": 9.15, "neighbours": 4, "spins": "parallel", "J_meV": 0.03}]}, "structure": {"cell": {"a": 3.923, "b": 4.001, "c": 13.444}, "sites": [["Ba", "4i", 0, 0, 0.3534], ["Ru", "2a", 0, 0, 0], ["O", "2b", 0, 0.5, 0.5], ["O", "4i", 0, 0, 0.1542]], "relaxed_in": "r²SCAN", "starting_structure": "a calculated one from the Open Quantum Materials Database"}, "ground_state": {"method": "r²SCAN", "program": "dft", "energy_above_hull_meV_per_atom": 87, "magnetic_order": "antiferromagnetic"}, "notes_on_the_results": {"notes": ["With all its spins parallel, the crystal lies 26 meV per spin above this order in r²SCAN, which is far less than in the model. So its spins don't follow the model, and none of these values can be relied on.", "In this calculation it is an insulator. That is judged on a k-mesh, between whose points so narrow a gap may close.", "All of one atom's couplings add up to: Ru +109 meV. In such a sum each counts as positive where it favours this order. The model fades them out between 7 and 14 Å, and each sum is of the faded ones, though the chief couplings are given whole. In the model, parallel spins lie 113 meV per spin above this order, with the structure held.", "Cooled in UppASD, the model ends in a spiral or canted state, 6.9 meV per spin below this order. That gain is 11.3% of the cooled state's energy. In that state the Ru–Ru pairs at 4.00 Å that are parallel in this order have a mean cosine of −1.00, and the Ru–Ru pairs at 5.60 Å that are opposed in this order have a mean cosine of +1.00.", "In a classical Monte Carlo (UppASD) the cooled state orders at 93 K, against 474 K in mean field. Since that state isn't the collinear order that was calculated, neither of its temperatures is given as a value. In one direction its order has next to no stiffness, since its layers or chains are hardly coupled or since couplings cancel, and a lone layer or chain of such spins never quite orders. So the Monte Carlo's figure is only an estimate: the temperature at which the order spreads across the finite sample that was simulated, or across one of its layers. Whether and where the real crystal orders would depend on its anisotropy and on quantum fluctuations, which are left out.", "The remaining notes are on the crystal's structure and ground state.", "In its magnetic order, a distortion strains the crystal by up to 1.4% and shifts atoms by up to 0.05 Å, which is averaged out in the structure that is given.", "Without a U, the gap in r²SCAN of a compound with moments on an open d shell can be several times too narrow.", "The ground state leaves out spin–orbit coupling, which is strong on Ru, and can change or remove the moments, and with them the order and any gap."]}, "run_times": {"this_property": ["r²SCAN single point (12 atoms, 80 k-points, spin-polarised, light settings): 17 s on 4 vCPUs (AMD EPYC).", "r²SCAN single point with exchange couplings (12 atoms, 128 k-points, spin-polarised): 2.2 min on 16 vCPUs (AMD EPYC).", "UppASD, classical Heisenberg Monte Carlo temperature scan with the model's ground state (2 spins and 104 couplings per cell, supercells of some thousands of spins): 46 s on 16 vCPUs (Intel Xeon).", "Together these used 49 vCPU-minutes."]}}